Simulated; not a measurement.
{"formula": "C14H10Cl2Fe2O4Si", "space_group": "C2/c", "property": "relaxed structure and formation energy", "method": {"name": "r²SCAN+rVV10", "program": "dft", "known_error": "On molecular and organic crystals with hydrogen in our tests, none with a Hubbard U, it put 14 formation energies 0.1 eV per atom below their measured enthalpies, and made volumes 5% too small, on average. Its competing phases and elements may have used any of our builds. Put on one zero, their energies agreed within 0.13 meV per atom in nine of ten, but about one magnetic run in fifty ended in another state."}, "notes": ["The hull is built from a list of measured and predicted phases of these elements, in the same method. Most of those were relaxed by a learned potential and then loosely by DFT, which in a few left the potential's cell as it was.", "In our tests the cohesive energies of 22 transition metals missed by 0.4 eV per atom on average, and a compound carries its elements' errors in proportion.", "The formation energy leaves out zero-point energy, which matters with so much hydrogen.", "The cohesive energy is relative to free atoms, and not to free molecules.", "An organic compound can lie far above the hull and still keep, since its bonds change only over high barriers.", "The groups are judged by their atoms' distances, and leave out bonds to metals.", "A label such as H1 counts that element's sites, in the structure's order.", "Our list of phases has no other structure of this formula, so none was compared.", "In a crystal of molecules, the gap in r²SCAN+rVV10 was typically 35 to 45% narrower than by G₀W₀ in our tests."], "structure": {"cell": {"a": 18.691, "b": 7.435, "c": 13.33, "beta": 120.97}, "sites": [["Fe", "8f", 0.1235, 0.2433, 0.3056], ["H", "8f", 0.0109, 0.1944, 0.0578], ["H", "8f", 0.039, 0.0879, 0.7017], ["H", "8f", 0.1558, 0.3568, 0.1279], ["H", "8f", 0.2031, 0.0983, 0.86], ["H", "8f", 0.2233, 0.3239, 0.6861], ["Si", "4e", 0, 0.387, 0.25], ["C", "8f", 0.0701, 0.1536, 0.1313], ["C", "8f", 0.085, 0.0053, 0.2068], ["C", "8f", 0.1273, 0.1792, 0.4326], ["C", "8f", 0.1475, 0.2389, 0.1679], ["C", "8f", 0.1714, 0.4483, 0.3616], ["C", "8f", 0.1727, -0.0022, 0.2896], ["C", "8f", 0.2113, 0.1417, 0.2657], ["O", "8f", 0.1317, 0.135, 0.5186], ["O", "8f", 0.2051, 0.4171, 0.9], ["Cl", "8f", 0.0184, 0.427, 0.884]], "relaxed_in": "r²SCAN+rVV10", "before_relaxation": {"source": "a measured one from the Crystallography Open Database", "space_group": "C2/c", "cell": {"a": 19.036, "b": 7.425, "c": 13.549, "beta": 120.1}, "sites": [["Fe", "8f", 0.122, 0.2489, 0.3064], ["H", "8f", 0.018, 0.1714, 0.0781], ["H", "8f", 0.0554, 0.0809, 0.7212], ["H", "8f", 0.1453, 0.3416, 0.1277], ["H", "8f", 0.2097, 0.0669, 0.8588], ["H", "8f", 0.237, 0.3063, 0.7023], ["Si", "4e", 0, 0.3911, 0.25], ["C", "8f", 0.0709, 0.1451, 0.1394], ["C", "8f", 0.0918, 0.0042, 0.2189], ["C", "8f", 0.1262, 0.19, 0.4344], ["C", "8f", 0.1418, 0.2389, 0.1669], ["C", "8f", 0.1682, 0.4595, 0.3576], ["C", "8f", 0.1786, 0.0118, 0.2965], ["C", "8f", 0.2079, 0.1565, 0.2625], ["O", "8f", 0.131, 0.1494, 0.5193], ["O", "8f", 0.2008, 0.4064, 0.8922], ["Cl", "8f", 0.0161, 0.4226, 0.8799]]}}, "values": {"formation_energy_eV_per_atom": -0.322, "energy_above_hull_meV_per_atom": 330, "cohesive_energy_eV_per_atom": 5.17, "band_gap_eV": 3.4, "gap_is_direct": false, "least_direct_gap_eV": 3.44, "density_g_per_cm3": 1.89, "volume_Å3_per_atom": 12.03, "magnetic_order": "none", "covalent_groups_of_non_metals_per_formula_unit": {"C5H5": 2, "SiCl2": 1, "CO": 4}, "dimensions_of_bonding": 0, "is_polar": false, "nearest_neighbours_Å": {"H–C": 1.08, "C–O": 1.15, "Fe–C": 1.73, "Si–Cl": 2.14}, "neighbours": {"Fe": "7 C (2 at 1.73, 3 at 2.10 and 2 at 2.11 Å, the nearest two 94° apart) and 1 Si at 2.29 Å", "H1, H2, H3, H4 and H5": "1 C at 1.08 Å", "Si": "2 Cl at 2.14 Å and 2 Fe at 2.29 Å", "C1, C2, C4, C6 and C7": "1 H at 1.08 Å, 2 C at 1.41 to 1.43 Å (C–C–C 108°) and 1 Fe at 2.10 to 2.11 Å", "C3 and C5": "1 O at 1.15 Å and 1 Fe at 1.73 Å (O–C–Fe 178°)", "O1 and O2": "1 C at 1.15 Å", "Cl": "1 Si at 2.14 Å"}, "lowest_mixture_of_other_formulas": [{"formula": "C", "share_of_atoms": 0.359}, {"formula": "CH4", "space_group": "I-43m", "share_of_atoms": 0.328, "formation_energy_eV_per_atom": -0.258, "structure_is_from": "the Materials Project"}, {"formula": "SiO2", "space_group": "P3_221", "share_of_atoms": 0.091, "formation_energy_eV_per_atom": -3.055, "structure_is_from": "the Materials Project"}, {"formula": "FeCl2·2H2O", "space_group": "C2/m", "share_of_atoms": 0.091, "formation_energy_eV_per_atom": -1.12, "structure_is_from": "the Materials Project"}, {"formula": "Fe3O4", "space_group": "Fd-3m", "share_of_atoms": 0.071, "formation_energy_eV_per_atom": -1.677, "structure_is_from": "the Materials Project"}, {"formula": "FeCl2", "space_group": "R-3m", "share_of_atoms": 0.061, "formation_energy_eV_per_atom": -1.148, "structure_is_from": "the Materials Project"}], "energy_above_that_mixture_meV_per_atom": 330}, "measured": ["Measured at 123 K: a = 19.036 Å, b = 7.425 Å, c = 13.549 Å and β = 120.10° (Inorganic Chemistry, 2003; COD 4313637). The relaxed volume is 4.1% smaller. In the measured cell, the relaxed fractional coordinates put every atom but H within 0.15 Å of its measured place, and every H within 0.30 Å. A measured place of H is often rough, above all where it was found with X-rays, which hardly see H and put it too near the atom that it is bonded to."], "notes_on_the_results": {"notes": ["DFT reaches this structure both by itself and after a learned potential has taken the relaxation's first steps. No distortion of lower symmetry was looked for, except any that an order of spins or orbitals brings, so the crystal may be unstable against one.", "The strongest bonds, judged by their lengths, form separate Fe₂H₁₀SiC₁₄O₄Cl₂ groups, and the shortest contact between those is H–O at 2.43 Å. Between atoms other than H it is O–O at 3.11 Å.", "The formation energy is relative to ferromagnetic bcc Fe, H₂ molecules, diamond Si, graphite, O₂ molecules and Cl₂ molecules.", "No moments survive from a start with parallel spins.", "The band gap is indirect, from the zone-boundary point k = (0.5, 0.5, 0) to Γ. The least direct gap lies at Γ. Here k is in the reciprocal axes of the conventional cell."]}, "run_times": {"relaxation_and_ground_state": ["The learned potential PET-OMat, first guess at the structure, which DFT may not use (66 atoms): 27 s on 4 vCPUs (AMD EPYC).", "r²SCAN+rVV10 single point, 2 runs (66 atoms, 12 k-points, spin-polarised): 13 to 42 s each on 16 vCPUs.", "r²SCAN+rVV10 relaxation, 5 runs (66 atoms): from 8 s (12 k-points, 2 steps) to 58 s (12 k-points, 13 steps) on 16 vCPUs, summing to 3.2 min.", "r²SCAN+rVV10 single point with band energies, 2 runs (66 atoms, 12 k-points): 26 s (bands at 28 k-points) and 55 s (bands at 51 k-points) on 16 vCPUs (Intel Xeon).", "Together these used 90 vCPU-minutes."]}}